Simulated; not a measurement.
{"formula": "NiMnF6", "space_group": "R-3", "property": "surface energy and band edges", "of": {"face": "(0 1 -1 2)", "termination": "F, with 2 F at 1.23 Å beneath it as cut"}, "method": {"name": "r²SCAN+U (U = 2.4 eV on Ni and 1.7 eV on Mn) on a slab, with HSE06 for the band edges that are marked so", "program": "dft", "known_error": "Magnets with a gap are untested, and on ten faces of other crystals ionisation energies were on average 0.8 eV too low in r²SCAN and 0.4 eV off in HSE06, and up to 1.7 and 1.1 too low. No slab in those tests had a U."}, "notes": ["The slab was started in the crystal's magnetic order, and no other was tried at the face.", "The moments are sizes, for each element's outermost atoms, however deep those lie. Each is within a sphere whose radius is about 0.4 of its atom's shortest bond, so a change in that bond at the face changes the value by that alone.", "The cut parts a slightly buckled plane of atoms, and a face that ends in the whole plane can have very different values.", "The cut breaks 7.8 Ni–F (1.99 Å) bonds per nm², for the two new faces together.", "With a U, the d or f electrons at a face may have several states, and no other was sought.", "The slab is bare and stoichiometric. A learned potential (PET-OMat) chose its cut and starting positions, from which r²SCAN+U relaxed it, with its middle held. A reconstruction may have been missed.", "The remaining notes are on the crystal's structure and ground state.", "In our tests on five chlorides and bromides, the gap in r²SCAN with a U was up to 1.5 eV too narrow. We have tested no fluoride, whose gap may be several eV too narrow.", "r²SCAN+U can choose the wrong magnetic order, or give one to a crystal that really has none."], "structure": {"cell": {"a": 4.906, "c": 13.204}, "sites": [["Ni", "3a", 0, 0, 0], ["Mn", "3b", 0, 0, 0.5], ["F", "18f", 0.0184, 0.3796, 0.2461]], "relaxed_in": "r²SCAN+U (U = 2.4 eV on Ni and 1.7 eV on Mn)", "starting_structure": "a calculated one from the Materials Cloud three-dimensional crystals database, as copied in the data set Massive Atomic Diversity", "slab": {"atoms": 40, "thickness_A": 17.9, "surface_cell": {"a": 4.91, "b": 5.23, "gamma": 90.0}}}, "values": {"surface_energy_J_per_m2": 0.47, "ionisation_energy_eV": 9.59, "electron_affinity_eV": 6.88, "ionisation_energy_hse06_eV": 10.19, "electron_affinity_hse06_eV": 6.52, "gap_at_face_eV": 2.71, "tensile_surface_stress_averaged_over_directions_N_per_m": 0.4, "outer_atoms_move_out_from_slab_middle_A": {"F": 0.01}, "moment_within_spheres_of_topmost_atoms_μB": {"Mn": 2.46, "Ni": 1.72}, "their_moment_within_spheres_in_the_crystal_μB": {"Mn": 2.56, "Ni": 1.74}}, "ground_state": {"method": "r²SCAN+U", "program": "dft", "energy_above_hull_meV_per_atom": 0, "magnetic_order": "ferromagnetic"}, "run_times": {"this_property": ["The learned potential PET-OMat, first guess at the structure, which DFT may not use (8 atoms): 9 s on 4 vCPUs (Intel Xeon).", "The learned potential PET-OMat, screening and relaxations of candidate slabs, 3 runs (at most 96 atoms): from 96 s (1 face) to 7.1 min (14 faces) on 16 vCPUs (AMD EPYC), summing to 11 min.", "r²SCAN+U relaxation in a fixed cell, 5 runs (spin-polarised, cell with vacuum): from 24 s (24 atoms, 16 k-points, 5 steps) to 77 s (80 atoms, 8 k-points, 3 steps) on 16 vCPUs (AMD EPYC), summing to 4.5 min.", "r²SCAN+U single point, 8 runs (spin-polarised): from 12 s (24 atoms, 9 k-points, cell with vacuum) to 94 s (80 atoms, 15 k-points, cell with vacuum) on 16 vCPUs (AMD EPYC), summing to 4.8 min.", "r²SCAN+U single point, 2 runs (spin-polarised): 17 s (8 atoms, 140 k-points) and 39 s (16 atoms, 90 k-points) on 4 vCPUs (AMD EPYC).", "r²SCAN+U single point with band energies, 2 runs (spin-polarised, cell with vacuum): 1.8 min (40 atoms, 20 k-points, bands at 38 k-points) and 3.3 min (80 atoms, 15 k-points, bands at 29 k-points) on 16 vCPUs (AMD EPYC).", "r²SCAN+U single point with band energies (8 atoms, 98 k-points, bands at 1 k-point, spin-polarised): 10 s on 4 vCPUs (AMD EPYC).", "HSE06 single point with band energies (8 atoms, 98 k-points, bands at 3 k-points, spin-polarised): 20 s on 16 vCPUs (AMD EPYC).", "HSE06 single point, 2 runs (spin-polarised, cell with vacuum): 9.5 min (24 atoms, 9 k-points) and 39 min (48 atoms, 6 k-points) on 16 vCPUs (AMD EPYC).", "Together these used 20 vCPU-hours.", "These runs were for 3 cuts of its faces together."]}}